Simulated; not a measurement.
{"formula": "ThCoC2", "space_group": "Amm2", "property": "optical response and colour of a metal", "method": {"name": "r²SCAN", "program": "dft", "known_error": "In our tests on 21 metals, its reflectance near 633 nm missed the measured one by 4 percentage points in the median, but by 19 to 28 in copper, TiN and AuAl₂, and in an earlier test by 38 in VN."}, "notes": ["The spectrum is that of independent particles, without local fields or spin–orbit coupling. The free electrons' damping isn't calculated, but taken as 0.1 eV. The transitions between bands are smeared by 0.1 eV, and their lifetimes, which would smooth peaks and dips, are left out.", "A reflectance is a flat surface's at normal incidence, and the colour is that of its mirror reflection in daylight. They and ε are means over polarisations. The film is free-standing and has that mean ε, and the sunlight is AM1.5G. The sphere is far smaller than the wavelength, and a value for a range is a mean over photon energy.", "The lowest plasmon is taken as the first energy at which ε₁ rises through zero with an ε₂ under 2, or under 5 if that zero is sharp. The strongest peak of energy loss can lie far higher. Over 8 eV ε₁ often grazes zero, so the plasmon can be many eV wide, and another zero could have counted. Its energy hasn't been tested against measurement."], "caution": "The crystal's structure or ground state is in some doubt; see the notes after the results.", "structure": {"cell": {"a": 3.831, "b": 4.512, "c": 6.077}, "sites": [["Th", "2a", 0, 0, 0], ["Co", "2b", 0.5, 0, 0.3959], ["C", "4e", 0.5, 0.1565, 0.6975]], "relaxed_in": "r²SCAN", "starting_structure": "a calculated one from the Materials Project"}, "values": {"unscreened_plasma_energy_of_free_electrons_eV": 3.02, "least_unscreened_plasma_energy_over_polarisations_eV": 2.62, "polarisation_of_plasmon_and_onset": "along a", "lowest_plasmon_eV": 16.03, "interband_onset_eV": null, "reflectance_percent": {"450 nm": 43, "550 nm": 45, "633 nm": 45, "650 nm": 44}, "permittivity_at_633_nm": {"ε1": 10, "ε2": 17}, "interband_ε2": {"0.5 eV": 5.0, "0.75 eV": 6.6, "1 eV": 17, "1.25 eV": 19, "1.5 eV": 15, "2 eV": 17, "3 eV": 13, "5 eV": 8.1}, "colour_CIELAB": {"L*": 73, "a*": 0, "b*": 2, "C*": 2}, "sunlight_absorbed_by_an_opaque_piece_percent": 55, "daylight_through_a_10_nm_film_percent": 27, "width_of_hyperbolic_range_eV": 0.0, "absorption_of_a_small_sphere_in_water_um2_per_um3": {"400 to 700 nm": 13, "700 to 1350 nm": 5.0}, "mean_interband_ε2_from_800_to_2500_nm": 13}, "ground_state": {"method": "r²SCAN", "program": "dft", "energy_above_hull_meV_per_atom": 0, "magnetic_order": "none"}, "notes_on_the_results": {"notes": ["The free electrons' plasma energy is 3.02 eV (3.4 along a, 2.6 along b and 3.0 along c). The plasmon is given for light polarised along a, where the crystal conducts best. That polarisation's ε₁ first rises through zero at 0.71 eV, but with an ε₂ of 5.4 that is too damped to count as a plasmon. The lowest zero that is sharp, or has little loss, is the plasmon at 16.03 eV.", "Up to 8 eV, the mean ε₂ of the transitions between bands has local peaks of 19 at 1.2 eV and 17 at 2.0 eV. For light polarised along a, the ε₂ of the transitions between bands is already over 1 at 0.3 eV, the lowest energy that is looked at, so no onset is given. A clear window, in which it stays under 1 just above the plasmon, is looked for only where the plasmon lies under 5 eV.", "At 633 nm, by axis, ε is 7.5 + 9.9i along a, 9.5 + 25i along b and 13 + 17i along c. Depending on the polarisation, it reflects 36% along a, 53% along b and 46% along c, a contrast of 17 points.", "The absorption of a small sphere of it in water has no strong, clear peak between 0.5 and 5 eV, but rises to 47 μm² per μm³ by 5 eV. The sphere's plasmon needs ε₁ near −3.5 and a small ε₂.", "From 7.18 eV to 8 eV, the highest that is looked at, ε₁ is negative for one polarisation and positive for another, and that is the widest of several such stretches. But to count as hyperbolic it has to be larger in size than ε₂ in both, and no such range is 0.05 eV wide. Within that stretch it comes nearest at 7.65 eV, where ε is 1.6 + 7.9i along a, −1.2 + 5.8i along b and −0.22 + 6.7i along c.", "The remaining notes are on the crystal's structure and ground state.", "Learned potentials relaxed some other structures of this formula and put them higher, and DFT didn't calculate them, so one may still be lower."]}, "run_times": {"this_property": ["r²SCAN single point with independent-particle optics (4 atoms, 1,152 k-points, 35 empty bands): 7.3 min on 4 vCPUs (AMD EPYC)."]}}